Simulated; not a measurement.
{"formula": "CuAgAl", "space_group": "C2/m", "property": "optical response and colour of a metal", "method": {"name": "r²SCAN", "program": "dft", "known_error": "In our tests on 21 metals, its reflectance near 633 nm missed the measured one by 4 percentage points in the median, but by 19 to 28 in copper, TiN and AuAl₂, and in an earlier test by 38 in VN."}, "notes": ["The spectrum is that of independent particles, without local fields or spin–orbit coupling. The free electrons' damping isn't calculated, but taken as 0.1 eV. The transitions between bands are smeared by 0.1 eV, and their lifetimes, which would smooth peaks and dips, are left out.", "A reflectance is a flat surface's at normal incidence, and the colour is that of its mirror reflection in daylight. They and ε are means over polarisations. The film is free-standing and has that mean ε, and the sunlight is AM1.5G. The sphere is far smaller than the wavelength, and a value for a range is a mean over photon energy.", "r²SCAN puts the filled d bands of Cu and Ag too high, so any transitions from them begin too low, in a true metal by some tenths of an eV.", "The lowest plasmon is taken as the first energy at which ε₁ rises through zero with an ε₂ under 2, or under 5 if that zero is sharp. The strongest peak of energy loss can lie far higher. Over 8 eV ε₁ often grazes zero, so the plasmon can be many eV wide, and another zero could have counted. Its energy hasn't been tested against measurement."], "structure": {"cell": {"a": 10.002, "b": 3.065, "c": 5.972, "beta": 108.42}, "sites": [["Cu", "4i", 0.0087, 0, 0.2862], ["Ag", "4i", 0.3475, 0, 0.9227], ["Al", "4i", 0.34, 0, 0.4043]], "relaxed_in": "r²SCAN", "starting_structure": "a calculated one from the Alexandria database"}, "values": {"unscreened_plasma_energy_of_free_electrons_eV": 7.57, "least_unscreened_plasma_energy_over_polarisations_eV": 7.32, "polarisation_of_plasmon_and_onset": "none, as they are those of the mean ε", "lowest_plasmon_eV": 12.8, "interband_onset_eV": null, "reflectance_percent": {"450 nm": 62, "550 nm": 63, "633 nm": 61, "650 nm": 60}, "permittivity_at_633_nm": {"ε1": -6.7, "ε2": 22}, "interband_ε2": {"0.5 eV": 46, "0.75 eV": 16, "1 eV": 14, "1.25 eV": 15, "1.5 eV": 15, "2 eV": 21, "3 eV": 12, "5 eV": 4.7}, "plasmonic_quality_−ε1/ε2_at_633_nm": 0.31, "colour_CIELAB": {"L*": 83, "a*": -2, "b*": 0, "C*": 2}, "sunlight_absorbed_by_an_opaque_piece_percent": 29, "daylight_through_a_10_nm_film_percent": 21, "width_of_hyperbolic_range_eV": 0.0, "absorption_of_a_small_sphere_in_water_um2_per_um3": {"400 to 700 nm": 15, "700 to 1350 nm": 4.9}, "mean_interband_ε2_from_800_to_2500_nm": 18}, "ground_state": {"method": "r²SCAN", "program": "dft", "energy_above_hull_meV_per_atom": 84, "magnetic_order": "none"}, "notes_on_the_results": {"notes": ["The free electrons' plasma energy is 7.57 eV (8.0 at 52° from c, 7.4 at 34° from a and 7.3 along b). With the transitions between bands, the lowest plasmon lies at 12.80 eV, where the mean ε₁ rises through zero and ε₂, with the free electrons' part, is 1.3.", "Up to 8 eV, the mean ε₂ of the transitions between bands has a local peak of 21 at 2.0 eV. It is already over 1 at 0.3 eV, the lowest energy that is looked at, so no onset is given. A clear window, in which it stays under 1 just above the plasmon, is looked for only where the plasmon lies under 5 eV.", "At 633 nm, by axis, ε is −9.6 + 21i along b, −8.9 + 28i perpendicular to the bc plane and −1.8 + 16i along c. Depending on the polarisation, the reflectance runs from 52 to 65%, a contrast of 13 points.", "The absorption of a small sphere of it in water has no strong, clear peak between 0.5 and 5 eV, but rises to 112 μm² per μm³ by 5 eV. The sphere's plasmon needs ε₁ near −3.5 and a small ε₂.", "From 1.67 eV to 1.77 eV, ε₁ is negative for one polarisation and positive for another. But to count as hyperbolic it has to be larger in size than ε₂ in both, and no such range is 0.05 eV wide. Within that stretch it comes nearest at 1.72 eV, where ε is −10 + 13i at 48° from c and 0.47 + 23i at 29° from a."]}, "run_times": {"this_property": ["r²SCAN single point with independent-particle optics (6 atoms, 800 k-points, 70 bands, k·p interpolation between the k-points): 2.3 min on 4 vCPUs (Intel Xeon)."]}}